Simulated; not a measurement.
{"formula": "Ca12Al14O33", "space_group": "I-4", "property": "the gap in a hybrid made for molecules, with unscreened exchange at long range", "method": {"name": "a long-range corrected hybrid, starting from the crystal as relaxed in r²SCAN", "program": "dft", "settings": {"hybrid": "LC-wPBE"}, "run_in": "LC-ωPBE", "as_run": ["The DFT code calculated the crystal as relaxed in r²SCAN, with no atom moved, in LC-ωPBE, which has no exact exchange at short range and 100% at long range, on PBE."], "in_general": "CAM-B3LYP (Yanai et al., 2004) and LC-ωPBE (Vydrov and Scuseria, 2006) lack a crystal's screening. Spin–orbit coupling and zero-point motion are left out. Allowing for those, in our tests CAM-B3LYP's gaps were 1 to 3 eV too wide in semiconductors and main-group oxides, and LC-ωPBE's 4 to 5, reaching 5 and 7 with partly filled d shells. CAM-B3LYP was within about 1 eV in alkali halides and alkaline-earth fluorides. The DFT code gives the levels and the moments. Our own scripts find the band edges, taking levels between the k-mesh's points from a like hybrid of shorter range.", "caveats": ["The real crystal has an extra oxide ion in a sixth of its cages, at random. This is an ordered model of it."]}, "notes": ["The DFT code calculated the crystal as relaxed in r²SCAN, with no atom moved, in LC-ωPBE, which has no exact exchange at short range and 100% at long range, on PBE."], "structure": {"cell": {"a": 12.002, "c": 11.903}, "sites": [["Ca", "4e", 0, 0, 0.3213], ["Ca", "4f", 0, 0.5, 0.5144], ["Ca", "8g", 0.1113, 0.2468, 0.1227], ["Ca", "8g", 0.1352, 0.7543, 0.6232], ["Al", "2a", 0, 0, 0], ["Al", "2c", 0, 0.5, 0.25], ["Al", "8g", 0.0165, 0.7692, 0.8567], ["Al", "8g", 0.0181, 0.7304, 0.3925], ["Al", "8g", 0.1259, 0.2504, 0.6256], ["O", "2b", 0, 0, 0.5], ["O", "8g", 0.0353, 0.192, 0.7232], ["O", "8g", 0.0373, 0.308, 0.5249], ["O", "8g", 0.058, 0.5972, 0.3411], ["O", "8g", 0.0594, 0.8932, 0.9207], ["O", "8g", 0.0675, 0.3181, 0.9364], ["O", "8g", 0.0691, 0.1938, 0.3068], ["O", "8g", 0.1473, 0.7114, 0.816], ["O", "8g", 0.1534, 0.7797, 0.4273]], "relaxed_in": "r²SCAN", "starting_structure": "a calculated one from the Alexandria database"}, "values": {"band_gap_by_LC-ωPBE_in_eV": 8.43}, "notes_on_the_results": {"notes": ["Band gap (LC-ωPBE): 8.43 eV, direct, at Γ. r²SCAN's own gap is 2.26 eV, and direct."]}, "run_times": {"this_calculation": ["LC-ωPBE single point (59 atoms, 16 k-points): 3.9 min on 32 vCPUs (Intel Xeon).", "The DFT code, double-range-separated hybrid single point with band energies (59 atoms, 16 k-points, bands at 2 k-points): 3.6 min on 32 vCPUs (AMD EPYC).", "Together these used 4.0 vCPU-hours."]}}